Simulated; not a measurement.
{"formula": "VCrAs2", "space_group": "Pmc2_1", "property": "relaxed structure and formation energy", "method": {"name": "r²SCAN", "program": "dft", "known_error": "On magnetic metals in our tests, it missed measured formation enthalpies by 0.08 eV per atom and volumes by 2% on average. Its competing phases and elements may have used any of our builds. Put on one zero, their energies agreed within 0.13 meV per atom in nine of ten, but about one magnetic run in fifty ended in another state."}, "notes": ["A learned potential took the relaxation's first steps, and DFT finished it. No distortion of lower symmetry was looked for, except any that an order of spins or orbitals brings, so the crystal may be unstable against one.", "The hull is built from a list of measured and predicted phases of these elements, in the same method. Most of those were relaxed by a learned potential and then loosely by DFT, which in a few left the potential's cell as it was.", "In our tests the cohesive energies of 22 transition metals missed by 0.4 eV per atom on average, and a compound carries its elements' errors in proportion.", "The states at the Fermi level are averaged over about 0.1 eV.", "A label such as As1 counts that element's sites, in the structure's order.", "Our list of phases has no other structure of this formula, so none was compared.", "r²SCAN puts the magnetic metals Cr, Fe and Co too low in energy beside many of their compounds, so one that has been made can seem unstable, most of all where that element is among its competing phases. In our tests, the formation energies of CoSb, Co₂P, Zr₂Co, HfCo₂, FeGe, FeSi and Cr₃Si lay about 0.1 to 0.2 eV per atom above measured ones, but those of Pt's alloys with Cr or Fe (CrPt₃, FePt, FePt₃ and Fe₃Pt) lay about as far below.", "r²SCAN can give a metal moments that are too large, or that the real one lacks, and can choose the wrong order."], "structure": {"cell": {"a": 3.574, "b": 6.291, "c": 5.826}, "sites": [["V", "2a", 0, 0.0407, 0], ["Cr", "2b", 0.5, 0.4729, 0.0127], ["As", "2a", 0, 0.3303, 0.2923], ["As", "2b", 0.5, 0.1689, 0.7237]], "relaxed_in": "r²SCAN", "before_relaxation": {"source": "a calculated one from the Materials Project", "space_group": "Pmc2_1", "cell": {"a": 3.437, "b": 6.22, "c": 5.779}, "sites": [["V", "2a", 0, 0.0568, 0], ["Cr", "2b", 0.5, 0.4429, 0.0141], ["As", "2a", 0, 0.3302, 0.3059], ["As", "2b", 0.5, 0.1762, 0.7077]]}}, "values": {"formation_energy_eV_per_atom": -0.533, "energy_above_hull_meV_per_atom": 0, "cohesive_energy_eV_per_atom": 4.01, "band_gap_eV": 0.0, "states_at_fermi_level_per_eV_per_atom": 0.11, "unenhanced_sommerfeld_coefficient_mJ_per_K2_per_mol_of_atoms": 0.27, "density_g_per_cm3": 6.41, "volume_Å3_per_atom": 16.37, "magnetic_order": "antiferromagnetic", "kind_of_order_is_decided_in_this_method": true, "net_moment_μB_per_formula_unit": 0.0, "dimensions_of_bonding": 3, "is_polar": true, "nearest_neighbours_Å": {"V–As": 2.49, "Cr–As": 2.52}, "neighbours": {"V": "6 As at 2.49 to 2.63 Å and 2 V at 2.96 Å [VAs₆ octahedron, angles 77 to 102°]", "Cr": "6 As at 2.52 to 2.58 Å and 2 Cr at 2.93 Å [CrAs₆ octahedron, angles 79 to 99°]", "As1": "2 V at 2.49 and 2.63 Å and 4 Cr (2 at 2.52 and 2 at 2.58 Å)", "As2": "4 V (2 at 2.54 and 2 at 2.57 Å) and 2 Cr at 2.55 and 2.57 Å"}, "shortest_distances_of_other_pairs_Å": {"V–Cr": 3.26}, "lowest_mixture_of_other_formulas": [{"formula": "CrAs", "space_group": "P6_3/mmc", "share_of_atoms": 0.5, "formation_energy_eV_per_atom": -0.404, "structure_is_from": "the Materials Project"}, {"formula": "VAs", "space_group": "Cmcm", "share_of_atoms": 0.5, "formation_energy_eV_per_atom": -0.658, "structure_is_from": "the Materials Project"}], "energy_above_that_mixture_meV_per_atom": -2}, "notes_on_the_results": {"notes": ["Through its 6 As, V shares faces with 2 V, edges with 2 V and 4 Cr, and corners with 4 V (V–As–V 130°) and 8 Cr. Through its 6 As, Cr shares faces with 2 Cr, edges with 4 V and 2 Cr, and corners with 8 V and 4 Cr (Cr–As–Cr 130°).", "The formation energy is relative to bcc V, antiferromagnetic bcc Cr and black As (not its usual form).", "It has no gap, as the valence and conduction bands overlap, by at least 0.28 eV."]}, "run_times": {"relaxation_and_ground_state": ["r²SCAN single point, 18 runs (spin-polarised): from 20 s (8 atoms, 90 k-points) to 31 s (16 atoms, 112 k-points, light settings) on 4 vCPUs (AMD EPYC), summing to 8.0 min.", "r²SCAN single point, 20 runs (spin-polarised): from 8 s (16 atoms, 120 k-points, light settings) to 32 s (16 atoms, 320 k-points) on 16 vCPUs (AMD EPYC), summing to 4.9 min.", "r²SCAN relaxation, 13 runs (spin-polarised): from 18 s (8 atoms, 270 k-points, 3 steps) to 56 s (16 atoms, 150 k-points, 6 steps) on 16 vCPUs (AMD EPYC), summing to 7.8 min.", "r²SCAN single point with band energies, 3 runs (16 atoms, 360 k-points, spin-polarised): from 32 s (bands at 14 k-points) to 76 s (bands at 170 k-points) on 16 vCPUs (AMD EPYC), summing to 2.5 min.", "Together these used 4.6 vCPU-hours."]}}